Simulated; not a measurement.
{"formula": "ScTaRu", "space_group": "Cmcm", "property": "relaxed structure and formation energy", "method": {"name": "r²SCAN", "program": "dft", "known_error": "On alloys and other crystals with few anions or none in our tests, it missed measured formation enthalpies by 0.05 eV per atom and volumes by 1.5% on average. Its competing phases and elements may have used any of our builds. Put on one zero, their energies agreed within 0.13 meV per atom in nine of ten, but about one magnetic run in fifty ended in another state."}, "notes": ["A learned potential took the relaxation's first steps, and DFT finished it. No distortion of lower symmetry was looked for, except any that an order of spins or orbitals brings, so the crystal may be unstable against one.", "The values with spin–orbit coupling rest on a further run, with no atom moved. All the others leave it out.", "The hull is built from a list of measured and predicted phases of these elements, in the same method. Most of those were relaxed by a learned potential and then loosely by DFT, which in a few left the potential's cell as it was.", "In our tests the cohesive energies of 22 transition metals missed by 0.4 eV per atom on average, and a compound carries its elements' errors in proportion.", "The states at the Fermi level are averaged over about 0.1 eV.", "The formation energy is relative to hcp Sc (ferromagnetic in r²SCAN, unlike the real metal; the moments lower that metal by about 40 meV per Sc atom), bcc Ta and hcp Ru.", "Our list of phases has no other structure of this formula, so none was compared."], "values": {"formation_energy_eV_per_atom": -0.425, "energy_above_hull_meV_per_atom": 50, "cohesive_energy_eV_per_atom": 6.52, "band_gap_eV": 0.0, "states_at_fermi_level_per_eV_per_atom": 0.81, "unenhanced_sommerfeld_coefficient_mJ_per_K2_per_mol_of_atoms": 1.92, "density_g_per_cm3": 10.47, "volume_Å3_per_atom": 17.29, "magnetic_order": "none", "formation_energy_with_spin_orbit_eV_per_atom": -0.426, "band_gap_with_spin_orbit_eV": 0.0, "states_at_fermi_level_with_spin_orbit_per_eV_per_atom": 0.82, "dimensions_of_bonding": 3, "is_polar": false, "nearest_neighbours_Å": {"Ta–Ru": 2.62, "Sc–Ru": 2.81}, "neighbours": {"Sc": "6 Ru (4 at 2.81 and 2 at 2.83 Å), 4 Ta (2 at 3.09 and 2 at 3.18 Å) and 4 Sc (2 at 3.16 and 2 at 3.23 Å)", "Ta": "4 Ru (2 at 2.62 and 2 at 3.37 Å), 6 Ta (4 at 2.83 and 2 at 3.23 Å) and 4 Sc (2 at 3.09 and 2 at 3.18 Å)", "Ru": "4 Ta (2 at 2.62 and 2 at 3.37 Å), 6 Sc (4 at 2.81 and 2 at 2.83 Å) and 4 Ru (2 at 3.23 and 2 at 3.38 Å)"}, "lowest_mixture_of_other_formulas": [{"formula": "Sc2Ru", "space_group": "I4/mmm", "share_of_atoms": 0.385, "formation_energy_eV_per_atom": -0.506, "structure_is_from": "OQMD"}, {"formula": "Ta5Ru", "space_group": "C2/m", "share_of_atoms": 0.308, "formation_energy_eV_per_atom": -0.229, "structure_is_from": "Alexandria"}, {"formula": "ScTaRu2", "space_group": "Fm-3m", "share_of_atoms": 0.308, "formation_energy_eV_per_atom": -0.68, "structure_is_from": "the Materials Project"}], "energy_above_that_mixture_meV_per_atom": 50}, "structure": {"cell": {"a": 3.228, "b": 14.034, "c": 4.581}, "sites": [["Sc", "4c", 0, 0.0774, 0.25], ["Ta", "4c", 0, 0.7649, 0.25], ["Ru", "4c", 0, 0.4116, 0.25]], "relaxed_in": "r²SCAN", "before_relaxation": {"source": "a calculated one from the Alexandria database", "space_group": "Cmcm", "cell": {"a": 3.236, "b": 14.093, "c": 4.575}, "sites": [["Sc", "4c", 0, 0.0775, 0.25], ["Ta", "4c", 0, 0.7621, 0.25], ["Ru", "4c", 0, 0.4119, 0.25]]}}, "notes_on_the_results": {"notes": ["No lower state came from starting with parallel or opposed spins."]}, "run_times": {"relaxation_and_ground_state": ["The learned potential PET-MAD, first guess at the structure, which DFT may not use (6 atoms): 17 s on 4 vCPUs (AMD EPYC).", "r²SCAN single point, 9 runs: from 8 s (6 atoms, 336 k-points, light settings) to 41 s (12 atoms, 168 k-points, spin-polarised, light settings) on 4 vCPUs (AMD EPYC), summing to 2.5 min.", "r²SCAN single point, 3 runs (12 atoms, spin-polarised, light settings): from 11 s to 15 s (both of those: 192 k-points) on 16 vCPUs (AMD EPYC), summing to 38 s.", "r²SCAN relaxation (6 atoms, 360 k-points, 5 steps): 20 s on 4 vCPUs (AMD EPYC).", "r²SCAN relaxation (6 atoms, 900 k-points, 5 steps): 13 s on 16 vCPUs (AMD EPYC).", "r²SCAN single point with band energies (6 atoms, 450 k-points, bands at 346 k-points): 6 s on 16 vCPUs (AMD EPYC).", "r²SCAN single point with density of states (6 atoms, 200 k-points, 1,600-point k-mesh for the density of states): 14 s on 4 vCPUs (AMD EPYC).", "r²SCAN+SOC single point with density of states (6 atoms, 200 k-points, 1,600-point k-mesh for the density of states): 20 s on 16 vCPUs (AMD EPYC).", "Together these used 34 vCPU-minutes."]}}